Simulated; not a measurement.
{"material": "amorphous Al₂Si₂O₇ on monolayer MoSe₂", "family": "amorphous insulators on monolayer channels", "design": {"channel": "MoSe2", "host": "Si", "guest": "Al", "share": 0.5, "nitrogen": 0}, "what": "one periodic stack of amorphous Al₂Si₂O₇ and monolayer MoSe₂, with two interfaces", "formula": "Al26Mo12H8O95Se24Si26", "method": "A stack is periodic, with one perfect trigonal prismatic sheet of 12 formula units between the two faces of a film of the insulator. The film was melted and quenched alone by the learned potential PET-MAD, with every mass set to 25 u, and four hydrogens on each face, which extra anions balance (two H₂O in an oxide). Restraints kept it within 21 Å, the anions apart, and each hydrogen on an anion near its face. That potential, with D3's dispersion, laid the sheet on the film and set the stack's height. Then r²SCAN+rVV10 relaxed its atoms for up to about eight steps at Γ, and r²SCAN at one other k-point lined up the sheet and the film's middle by the potentials at their atoms. The insulator's edges are medians over 6 cells of the glass alone, which PET-MAD quenched and r²SCAN relaxed. They are from PBE0 with 1/ε∞ of exact exchange, in one snapshot of PET-MAD's zero-point and 300 K vibrations. The sheet is cut from the 2H crystal, as r²SCAN+rVV10 relaxes that. Its edges are the free sheet's in HSE06, each moved as spin–orbit coupling moves r²SCAN's. The code is our DFT code, but for the crystal, the spin–orbit shifts and the glass's ε∞, which are VASP's.", "check_against_measurements": {"summary": "This method failed its check, against 20 barriers for holes by photoemission on MoS₂ and WS₂ of one or more layers. A change of insulator was 1.31 eV off (root mean square), where 0.5 was allowed and predicting no change gives 1.28. The values were 1.0 eV off, and the worst, one each of TiO₂ and ZnO, 2.5 eV. Three changes of channel on silica were 0.95 eV off, against 0.57. Six conduction edges by internal photoemission were from 0.4 eV too low to 1.4 eV too high. These figures are from before hydrogen was tethered to the anions in the melt. The channel's gap, which the barrier for electrons subtracts, is unchecked, as are the density, the permittivity and the bonds.", "properties": {}}, "caveats": ["The barriers rest on the dipoles of the film's faces, which the potential and the assumed amount of hydrogen set, and the standard errors leave that out. The potential feels no long-range field, and nothing keeps a film unpolarised. So a stack's barriers are for the film's middle, between faces whose own can differ by 2 eV. An insulator that is grown on a sheet may meet it quite differently, and its screening of the sheet's gap isn't included.", "A stack has a gap if r²SCAN gives it over 0.3 eV at its one k-point. The others are averaged in, and the mean is unsound if they are the majority.", "By our own rule, a cell is partly crystallised if its cations' strongest Bragg peak is over half a perfect crystal's. Glassy ones have 0.15 to 0.4 of it, and some lie between.", "The hybrid's gaps of these glasses can miss those of real films by about 2 eV either way. Silica's is 9.9 eV against a measured 8.9 (Afanas'ev and Stesmans, 2000).", "The quick quench leaves defects in some films, such as molecules of water, or silicon with under four anions."], "this_stack": {"electron_barrier_ev": 2.065, "hole_barrier_ev": 4.69, "r2scan_gap_at_one_k_point_ev": 1.999}, "mean_of_all_stacks": {"electron_barrier_ev": 2.171, "hole_barrier_ev": 4.585, "percent_with_a_gap": 100.0}, "partly_crystallised": false, "strongest_bragg_peak_of_the_cations": 0.166, "closest_pair_across_without_hydrogen": {"atoms": "Se–O", "angstrom": 3.09}, "hydrogens_on_no_anion": 0, "oxygens_with_two_or_more_hydrogens": 1, "silicons_with_under_four_anions": 0, "quench_ps": 13.8, "structure_from_learned_potential": {"lattice_angstrom": [[11.46, 0.0, 0.0], [-5.73, 9.924, 0.0], [0.0, 0.0, 28.024]], "sites_fractional": [["Mo", 0.1632, 0.6697, 0.0598], ["Se", 0.831, 0.338, 0.9997], ["Se", 0.8296, 0.3359, 0.1178], ["Mo", 0.3288, 0.0024, 0.0587], ["Se", 0.9966, 0.67, 0.0007], ["Se", 0.9959, 0.6694, 0.1186], ["Mo", 0.163, 0.1697, 0.0591], ["Se", 0.8283, 0.8349, 0.0007], ["Se", 0.8301, 0.8374, 0.1188], ["Mo", 0.3279, 0.5016, 0.0604], ["Se", 0.996, 0.1694, 0.0002], ["Se", 0.9965, 0.1702, 0.118], ["Mo", 0.4964, 0.8376, 0.0603], ["Se", 0.1641, 0.5039, 0.0006], ["Se", 0.1614, 0.5026, 0.1189], ["Mo", 0.4957, 0.3369, 0.0589], ["Se", 0.1615, 0.0021, 0.0001], ["Se", 0.1633, 0.0033, 0.1181], ["Mo", 0.6632, 0.6697, 0.0606], ["Se", 0.3296, 0.3374, 0.9999], ["Se", 0.3287, 0.3346, 0.1183], ["Mo", 0.8297, 0.0031, 0.0593], ["Se", 0.4955, 0.6694, 0.0031], ["Se", 0.4952, 0.6702, 0.1193], ["Mo", 0.6641, 0.1702, 0.0582], ["Se", 0.33, 0.8354, 0.0004], ["Se", 0.3293, 0.8378, 0.1189], ["Mo", 0.8295, 0.5033, 0.0594], ["Se", 0.496, 0.1704, 0.9993], ["Se", 0.4971, 0.1693, 0.1164], ["Mo", 0.9957, 0.8361, 0.0596], ["Se", 0.663, 0.5046, 0.0005], ["Se", 0.6623, 0.5019, 0.1186], ["Mo", 0.997, 0.3367, 0.0591], ["Se", 0.6624, 0.0013, 1.0], ["Se", 0.6644, 0.0058, 0.1181], ["O", 0.8199, 0.397, 0.8136], ["O", 0.2994, 0.9695, 0.6846], ["O", 0.6734, 0.9437, 0.639], ["Al", 0.1082, 0.8309, 0.5605], ["O", 0.9031, 0.7361, 0.4334], ["Al", 0.5524, 0.751, 0.2521], ["O", 0.5385, 0.6832, 0.8987], ["O", 0.3, 0.1404, 0.6329], ["O", 0.244, 0.4875, 0.3684], ["O", 0.5724, 0.3843, 0.75], ["Si", 0.141, 0.5342, 0.7169], ["O", 0.5939, 0.6879, 0.7142], ["O", 0.3581, 0.3608, 0.4363], ["O", 0.5423, 0.6968, 0.3679], ["Al", 0.3886, 0.6297, 0.3398], ["O", 0.4269, 0.9935, 0.6072], ["O", 0.9366, 0.778, 0.5383], ["Si", 0.521, 0.7166, 0.8434], ["O", 0.9129, 0.0152, 0.6629], ["O", 0.6996, 0.0209, 0.4998], ["O", 0.65, 0.3202, 0.211], ["Al", 0.9076, 0.8311, 0.3808], ["Al", 0.1687, 0.0514, 0.7761], ["Si", 0.7952, 0.9561, 0.5087], ["Si", 0.9745, 0.7821, 0.7471], ["Al", 0.0792, 0.3518, 0.6222], ["O", 0.0446, 0.4388, 0.5714], ["O", 0.7047, 0.5643, 0.8806], ["Si", 0.912, 0.336, 0.5367], ["O", 0.4569, 0.3943, 0.2262], ["Al", 0.2984, 0.2987, 0.6373], ["O", 0.1699, 0.7604, 0.6106], ["O", 0.111, 0.8794, 0.7761], ["Al", 0.2336, 0.3283, 0.3937], ["O", 0.5, 0.652, 0.6294], ["O", 0.1208, 0.7055, 0.5215], ["O", 0.6733, 0.2547, 0.4711], ["O", 0.495, 0.3383, 0.8444], ["Al", 0.3922, 0.0776, 0.2931], ["O", 0.2417, 0.2064, 0.3578], ["O", 0.8147, 0.4635, 0.4184], ["O", 0.3148, 0.7375, 0.3585], ["Si", 0.0336, 0.1307, 0.6948], ["Al", 0.7106, 0.2988, 0.2671], ["O", 0.3054, 0.8734, 0.4575], ["O", 0.7783, 0.7251, 0.6231], ["O", 0.2698, 0.4197, 0.5998], ["O", 0.9784, 0.2646, 0.507], ["Si", 0.4508, 0.3237, 0.7896], ["O", 0.469, 0.9736, 0.2969], ["O", 0.7566, 0.2257, 0.5516], ["O", 0.4822, 0.5605, 0.5427], ["O", 0.0783, 0.2565, 0.4231], ["Si", 0.2114, 0.0555, 0.3495], ["O", 0.6549, 0.9193, 0.7532], ["Al", 0.7805, 0.2322, 0.8143], ["Si", 0.3017, 0.4864, 0.7877], ["Si", 0.0343, 0.2109, 0.7968], ["O", 0.3353, 0.1745, 0.7786], ["Al", 0.1733, 0.5902, 0.5437], ["O", 0.4446, 0.3121, 0.5205], ["O", 0.2426, 0.6081, 0.4855], ["O", 0.407, 0.6384, 0.2796], ["O", 0.545, 0.2034, 0.6688], ["O", 0.5363, 0.864, 0.8384], ["Si", 0.3338, 0.2568, 0.4787], ["Si", 0.5083, 0.2896, 0.2325], ["O", 0.6793, 0.5089, 0.6784], ["O", 0.4121, 0.3963, 0.677], ["O", 0.0639, 0.9198, 0.6076], ["Al", 0.5634, 0.7864, 0.6687], ["Al", 0.0497, 0.6791, 0.6575], ["Al", 0.3494, 0.8183, 0.6135], ["O", 0.712, 0.5231, 0.4923], ["O", 0.6596, 0.4771, 0.5861], ["O", 0.2408, 0.9666, 0.5339], ["O", 0.9335, 0.0357, 0.4789], ["O", 0.3377, 0.1218, 0.4591], ["O", 0.9071, 0.1996, 0.8241], ["O", 0.911, 0.2045, 0.6143], ["O", 0.4137, 0.8051, 0.67], ["O", 0.9099, 0.6225, 0.7591], ["O", 0.2204, 0.0298, 0.2921], ["Al", 0.7023, 0.7961, 0.7602], ["O", 0.0688, 0.0958, 0.8084], ["Si", 0.5579, 0.9481, 0.7884], ["O", 0.0191, 0.5638, 0.3458], ["O", 0.3856, 0.1302, 0.2221], ["Si", 0.6098, 0.992, 0.2715], ["O", 0.6252, 0.1057, 0.8016], ["Al", 0.1473, 0.9706, 0.6637], ["O", 0.1238, 0.064, 0.7115], ["O", 0.8889, 0.6788, 0.3467], ["Si", 0.7677, 0.4181, 0.4715], ["O", 0.2764, 0.5442, 0.7378], ["O", 0.3252, 0.6688, 0.5783], ["Al", 0.5384, 0.5099, 0.7115], ["O", 0.6295, 0.6676, 0.2284], ["Al", 0.1645, 0.5903, 0.3751], ["O", 0.6375, 0.7103, 0.8137], ["O", 0.0222, 0.7039, 0.265], ["O", 0.0273, 0.8027, 0.6897], ["O", 0.7988, 0.3719, 0.7209], ["O", 0.8987, 0.577, 0.6299], ["O", 0.793, 0.8863, 0.3773], ["O", 0.092, 0.4669, 0.6656], ["Al", 0.5682, 0.4706, 0.5364], ["O", 0.8962, 0.4482, 0.5058], ["O", 0.8222, 0.4576, 0.2867], ["O", 0.0327, 0.4798, 0.7593], ["Si", 0.6528, 0.1346, 0.5085], ["O", 0.1667, 0.688, 0.7051], ["Si", 0.6447, 0.8559, 0.3628], ["Si", 0.0484, 0.1957, 0.4756], ["O", 0.3498, 0.0296, 0.3598], ["Si", 0.4031, 0.5738, 0.5869], ["Al", 0.6466, 0.3469, 0.701], ["O", 0.5754, 0.9416, 0.3826], ["O", 0.1298, 0.2453, 0.656], ["Si", 0.4109, 0.0892, 0.6453], ["O", 0.5345, 0.2485, 0.2882], ["O", 0.5703, 0.8994, 0.2244], ["Al", 0.9382, 0.6182, 0.4002], ["Si", 0.9338, 0.5994, 0.3065], ["O", 0.1675, 0.3581, 0.8066], ["Al", 0.3256, 0.8441, 0.7139], ["Al", 0.4196, 0.9172, 0.3615], ["O", 0.4928, 0.0489, 0.5129], ["O", 0.8638, 0.8268, 0.7517], ["Al", 0.8233, 0.7112, 0.4893], ["O", 0.9998, 0.1988, 0.7382], ["Si", 0.7548, 0.5742, 0.6274], ["O", 0.076, 0.943, 0.3737], ["Al", 0.8959, 0.849, 0.5881], ["Si", 0.3454, 0.0096, 0.4915], ["O", 0.6513, 0.8913, 0.3027], ["O", 0.842, 0.9704, 0.5699], ["Si", 0.2, 0.7175, 0.4705], ["O", 0.4117, 0.8943, 0.7652], ["O", 0.7163, 0.1499, 0.2702], ["O", 0.7358, 0.7991, 0.4983], ["O", 0.3683, 0.6037, 0.827], ["O", 0.1824, 0.2099, 0.5012], ["Si", 0.8245, 0.0436, 0.6225], ["O", 0.4135, 0.444, 0.7728], ["Si", 0.8862, 0.4708, 0.7639], ["O", 0.1017, 0.6505, 0.424], ["H", 0.5215, 0.4925, 0.227], ["H", 0.0757, 0.7982, 0.2736], ["H", 0.2944, 0.1106, 0.2162], ["H", 0.7069, 0.7098, 0.208], ["H", 0.5764, 0.4195, 0.8562], ["H", 0.4571, 0.6418, 0.9173], ["H", 0.6527, 0.5975, 0.8971], ["H", 0.7307, 0.619, 0.852]]}, "structure_after_r2scan": {"lattice_angstrom": [[11.46, 0.0, 0.0], [-5.73, 9.924, 0.0], [0.0, 0.0, 28.024]], "sites_fractional": [["Mo", 0.1458, 0.6947, 0.0587], ["Se", 0.813, 0.3618, 0.9982], ["Se", 0.8136, 0.3614, 0.117], ["Mo", 0.3116, 0.0274, 0.058], ["Se", 0.9796, 0.6951, 0.9991], ["Se", 0.9781, 0.6935, 0.1178], ["Mo", 0.1455, 0.1943, 0.0581], ["Se", 0.8114, 0.8602, 0.9995], ["Se", 0.8124, 0.8614, 0.1183], ["Mo", 0.3101, 0.5264, 0.0591], ["Se", 0.9781, 0.1932, 0.9989], ["Se", 0.979, 0.1949, 0.1174], ["Mo", 0.479, 0.8636, 0.0595], ["Se", 0.1461, 0.5285, 0.9991], ["Se", 0.1438, 0.5269, 0.1181], ["Mo", 0.4783, 0.3622, 0.0578], ["Se", 0.1447, 0.0269, 0.999], ["Se", 0.1461, 0.0282, 0.1177], ["Mo", 0.6459, 0.6944, 0.0592], ["Se", 0.3112, 0.3618, 0.9988], ["Se", 0.3113, 0.3599, 0.1176], ["Mo", 0.8115, 0.0273, 0.0586], ["Se", 0.4773, 0.6953, 0.0019], ["Se", 0.4778, 0.6944, 0.1184], ["Mo", 0.647, 0.1955, 0.0577], ["Se", 0.3127, 0.8611, 0.9993], ["Se", 0.3115, 0.8621, 0.1184], ["Mo", 0.8124, 0.5276, 0.0579], ["Se", 0.4786, 0.1948, 0.9986], ["Se", 0.4797, 0.1957, 0.1159], ["Mo", 0.9786, 0.8608, 0.0587], ["Se", 0.6455, 0.5291, 0.9991], ["Se", 0.6458, 0.5264, 0.1175], ["Mo", 0.9791, 0.3613, 0.0578], ["Se", 0.6452, 0.027, 0.9991], ["Se", 0.6468, 0.031, 0.1181], ["O", 0.8236, 0.3896, 0.8128], ["O", 0.3067, 0.9644, 0.6849], ["O", 0.6774, 0.9398, 0.6395], ["Al", 0.1123, 0.8266, 0.561], ["O", 0.9062, 0.732, 0.4343], ["Al", 0.5484, 0.7414, 0.2509], ["O", 0.5584, 0.6735, 0.8984], ["O", 0.3051, 0.1344, 0.6332], ["O", 0.245, 0.4823, 0.3694], ["O", 0.5771, 0.3773, 0.7485], ["Si", 0.1477, 0.5304, 0.7178], ["O", 0.5988, 0.6829, 0.7133], ["O", 0.3593, 0.3569, 0.4379], ["O", 0.5435, 0.692, 0.3688], ["Al", 0.3902, 0.6242, 0.3406], ["O", 0.4316, 0.9871, 0.6071], ["O", 0.9403, 0.7736, 0.539], ["Si", 0.5309, 0.7057, 0.8445], ["O", 0.917, 0.0102, 0.6633], ["O", 0.7031, 0.0173, 0.5017], ["O", 0.654, 0.3139, 0.2118], ["Al", 0.9098, 0.8267, 0.3817], ["Al", 0.1738, 0.0456, 0.776], ["Si", 0.7984, 0.9518, 0.5099], ["Si", 0.9802, 0.776, 0.7469], ["Al", 0.084, 0.3472, 0.6228], ["O", 0.0483, 0.4343, 0.5722], ["O", 0.7153, 0.5499, 0.8771], ["Si", 0.915, 0.3324, 0.5378], ["O", 0.4491, 0.3738, 0.2229], ["Al", 0.3034, 0.2931, 0.6366], ["O", 0.175, 0.7559, 0.6111], ["O", 0.1163, 0.8738, 0.776], ["Al", 0.2359, 0.3235, 0.3947], ["O", 0.5056, 0.6491, 0.6279], ["O", 0.1246, 0.7017, 0.5221], ["O", 0.6788, 0.2513, 0.4718], ["O", 0.5023, 0.3346, 0.8426], ["Al", 0.3905, 0.0684, 0.2922], ["O", 0.2444, 0.2001, 0.3599], ["O", 0.8219, 0.4606, 0.4193], ["O", 0.3171, 0.7325, 0.3593], ["Si", 0.0389, 0.1253, 0.6949], ["Al", 0.7099, 0.2914, 0.2684], ["O", 0.3091, 0.8698, 0.4586], ["O", 0.784, 0.7223, 0.6238], ["O", 0.2733, 0.4148, 0.5995], ["O", 0.9803, 0.2604, 0.5078], ["Si", 0.4567, 0.3178, 0.7883], ["O", 0.4684, 0.9652, 0.2974], ["O", 0.7593, 0.223, 0.5529], ["O", 0.4849, 0.5549, 0.5419], ["O", 0.0809, 0.2512, 0.4243], ["Si", 0.2146, 0.0494, 0.351], ["O", 0.6643, 0.9152, 0.7551], ["Al", 0.7852, 0.2258, 0.8158], ["Si", 0.309, 0.481, 0.7881], ["Si", 0.0402, 0.2059, 0.7967], ["O", 0.3402, 0.1686, 0.7774], ["Al", 0.176, 0.5853, 0.5439], ["O", 0.4471, 0.3062, 0.5218], ["O", 0.2453, 0.6033, 0.4859], ["O", 0.4056, 0.6323, 0.2805], ["O", 0.552, 0.1988, 0.6679], ["O", 0.5436, 0.8527, 0.8396], ["Si", 0.3357, 0.2523, 0.48], ["Si", 0.5083, 0.2762, 0.2309], ["O", 0.6849, 0.5047, 0.6781], ["O", 0.4186, 0.3937, 0.6751], ["O", 0.0693, 0.9156, 0.6082], ["Al", 0.5684, 0.7805, 0.6679], ["Al", 0.0554, 0.673, 0.6577], ["Al", 0.3538, 0.8122, 0.614], ["O", 0.715, 0.5189, 0.4926], ["O", 0.6649, 0.4753, 0.5859], ["O", 0.2443, 0.9633, 0.5347], ["O", 0.9366, 0.0313, 0.4801], ["O", 0.3389, 0.1175, 0.4598], ["O", 0.9136, 0.1952, 0.8242], ["O", 0.9152, 0.2007, 0.6151], ["O", 0.4188, 0.7993, 0.6703], ["O", 0.9161, 0.6165, 0.7589], ["O", 0.2202, 0.0234, 0.2936], ["Al", 0.7076, 0.7888, 0.7599], ["O", 0.0743, 0.0904, 0.8082], ["Si", 0.565, 0.9395, 0.7906], ["O", 0.0223, 0.5629, 0.3464], ["O", 0.3896, 0.1127, 0.2232], ["Si", 0.6095, 0.9841, 0.2717], ["O", 0.6302, 0.0965, 0.8048], ["Al", 0.1537, 0.9651, 0.6641], ["O", 0.1286, 0.0581, 0.7114], ["O", 0.8895, 0.6747, 0.3475], ["Si", 0.7724, 0.4151, 0.4721], ["O", 0.2835, 0.5422, 0.739], ["O", 0.3281, 0.6634, 0.5783], ["Al", 0.5428, 0.5041, 0.7111], ["O", 0.6203, 0.6533, 0.2273], ["Al", 0.1666, 0.586, 0.3756], ["O", 0.6413, 0.6969, 0.8119], ["O", 0.0165, 0.6942, 0.2645], ["O", 0.0339, 0.7972, 0.6897], ["O", 0.806, 0.3679, 0.7197], ["O", 0.9043, 0.5729, 0.6298], ["O", 0.7949, 0.8816, 0.3779], ["O", 0.0992, 0.4636, 0.6663], ["Al", 0.5714, 0.4656, 0.5364], ["O", 0.8997, 0.4452, 0.5072], ["O", 0.8195, 0.4492, 0.2898], ["O", 0.0381, 0.4736, 0.7597], ["Si", 0.6566, 0.1317, 0.5095], ["O", 0.1729, 0.684, 0.7059], ["Si", 0.6464, 0.8509, 0.3629], ["Si", 0.051, 0.1913, 0.4768], ["O", 0.3514, 0.0228, 0.3607], ["Si", 0.4063, 0.5687, 0.5863], ["Al", 0.654, 0.343, 0.6999], ["O", 0.5777, 0.9371, 0.3827], ["O", 0.1348, 0.2392, 0.6556], ["Si", 0.4168, 0.0838, 0.6452], ["O", 0.5324, 0.2396, 0.2878], ["O", 0.569, 0.8916, 0.2246], ["Al", 0.9427, 0.616, 0.4005], ["Si", 0.9322, 0.5933, 0.3073], ["O", 0.174, 0.3522, 0.8063], ["Al", 0.3329, 0.8392, 0.7149], ["Al", 0.4224, 0.9125, 0.3613], ["O", 0.4965, 0.0469, 0.5134], ["O", 0.8692, 0.8204, 0.7507], ["Al", 0.8264, 0.7072, 0.49], ["O", 0.0062, 0.1948, 0.738], ["Si", 0.7608, 0.5713, 0.6273], ["O", 0.0791, 0.9365, 0.3756], ["Al", 0.9017, 0.8461, 0.5889], ["Si", 0.3485, 0.0061, 0.4922], ["O", 0.6511, 0.8835, 0.3029], ["O", 0.8468, 0.9668, 0.5708], ["Si", 0.204, 0.7139, 0.471], ["O", 0.4197, 0.8866, 0.7661], ["O", 0.7155, 0.1422, 0.2716], ["O", 0.7387, 0.7947, 0.4995], ["O", 0.3767, 0.5941, 0.8285], ["O", 0.1848, 0.2063, 0.5029], ["Si", 0.8288, 0.0398, 0.6232], ["O", 0.4179, 0.4368, 0.7708], ["Si", 0.8913, 0.4643, 0.7634], ["O", 0.1054, 0.6475, 0.4247], ["H", 0.5096, 0.4728, 0.2235], ["H", 0.0699, 0.7895, 0.2714], ["H", 0.3034, 0.0856, 0.2085], ["H", 0.6946, 0.6914, 0.2054], ["H", 0.5855, 0.4148, 0.8549], ["H", 0.5035, 0.6755, 0.9243], ["H", 0.6709, 0.5855, 0.8969], ["H", 0.741, 0.6092, 0.8497]]}, "definitions": "The barrier for holes is the channel's valence edge less the insulator's, and that for electrons is the insulator's conduction edge less the channel's. By our own rule, the glass's valence edge passes over one filled level for every 20 anions, which in oxides usually puts it 0.2 to 0.7 eV under the highest, and with nitrogen can put it further. Its conduction edge passes over up to as many empty levels that are spread over fewer than ten atoms.", "run_times": ["r²SCAN and HSE06 on the channel in our DFT code, 2 runs (3 to 12 atoms): 10 to 58 s each on 16 vCPUs (AMD EPYC).", "melt, quench and vibrations of the glass with PET-MAD, 6 runs (121 atoms): 1,973 to 2,787 s each on 4 vCPUs (AMD EPYC).", "r²SCAN relaxation of the glass in our DFT code, 6 runs (121 atoms): 88 to 274 s each on 16 vCPUs (AMD EPYC).", "levels of the glass in our DFT code, once with HSE06 and twice with dielectric-dependent PBE0, 6 runs (121 atoms): 221 to 248 s each on 16 vCPUs (AMD EPYC).", "melt and quench of the film with PET-MAD, 16 runs (155 atoms): 986 to 2,612 s each on 4 vCPUs (AMD EPYC, Intel Xeon).", "relaxation of the sheet on the film with PET-MAD and D3, 16 runs (191 atoms): 326 to 920 s each on 4 vCPUs (AMD EPYC, Intel Xeon).", "r²SCAN+rVV10 relaxation of the stack in our DFT code, 16 runs (191 atoms): 73 to 183 s each on 16 vCPUs (AMD EPYC, Intel Xeon)."]}